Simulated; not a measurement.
{"formula": "BaY2NiO5", "space_group": "Immm", "property": "infrared spectrum", "method": {"name": "r²SCAN+U (U = 2.4 eV on Ni), from the harmonic vibrations at Γ and the Born charges, with those charges from Berry phases, and with the electronic permittivity in HSE06", "program": "dft", "known_error": "In our tests of r²SCAN on 200 measured infrared and Raman lines of 41 crystals, half of the frequencies were within 1.6% and nine in ten within 7%, soft ones worst, but no intensity was compared with a measurement; none of those tests was on a magnet."}, "notes": ["In our tests HSE06's electronic permittivity was 5% below the measured one in MnO, and 7 to 25% below PBEsol+U's in four oxides.", "By symmetry, the optical modes are 3Ag + B1g + 2B2g + 3B3g, seen in Raman spectra alone; 5B1u + 5B2u + 4B3u, seen in infrared spectra alone; and Au, seen in neither.", "The magnetic order has less symmetry than the atoms, and the modes are averaged over its domains, so any splitting that it causes is left out.", "The lines are at their harmonic, transverse frequencies. Stability away from Γ wasn't calculated. Intensities are areas, averaged over directions and for a mole of the formula as it's written. A relative one has the largest as 100, and is null where symmetry forbids the line. Brackets give the direction of the field that is absorbed. Only the main shares of the kinetic energy are given. A line with no motion named may still stretch bonds.", "The remaining notes are on the crystal's structure and ground state.", "A real form can lie above another if it is made at high pressure or temperature. DFT can also misrank two forms, as r²SCAN puts rutile above anatase, and hcp Co above bcc.", "In our tests on oxides of divalent Mn or Ni, the gap in r²SCAN with a U was mostly too narrow, by up to 1.8 eV.", "r²SCAN+U can choose the wrong magnetic order, or give one to a crystal that really has none."], "caution": "The crystal's structure or ground state is in some doubt; see the notes after the results.", "structure": {"cell": {"a": 3.772, "b": 5.761, "c": 11.346}, "sites": [["Ba", "2a", 0, 0, 0], ["Y", "4j", 0.5, 0, 0.297], ["Ni", "2c", 0.5, 0.5, 0], ["O", "2d", 0.5, 0, 0.5], ["O", "8l", 0, 0.2404, 0.3508]], "relaxed_in": "r²SCAN+U (U = 2.4 eV on Ni)", "starting_structure": "a measured one from the Crystallography Open Database"}, "values": {"infrared_active_lines": 14, "strongest_line_cm-1": 338, "its_intensity_km_per_mol": 1450, "total_intensity_km_per_mol": 6697, "highest_polar_longitudinal_frequency_cm-1": 801, "lines": [{"frequency_cm-1": 50, "symmetry": "B3u (∥ a)", "relative_intensity": 6, "raman_active": false, "kinetic_energy": "Ba 69%, Y 19%"}, {"frequency_cm-1": 107, "symmetry": "B2u (∥ b)", "relative_intensity": 3, "raman_active": false, "kinetic_energy": "Y 36%, Ba 29%, Ni 22%"}, {"frequency_cm-1": 111, "symmetry": "B1u (∥ c)", "relative_intensity": 5, "raman_active": false, "kinetic_energy": "Ba 66%, Ni 18%"}, {"frequency_cm-1": 122, "symmetry": "B2u (∥ b)", "relative_intensity": 14, "raman_active": false, "kinetic_energy": "O 40%, Ba 34%, Ni 27%"}, {"frequency_cm-1": 154, "symmetry": "B2g", "relative_intensity": null, "raman_active": true, "kinetic_energy": "Y 100%"}, {"frequency_cm-1": 172, "symmetry": "B3g", "relative_intensity": null, "raman_active": true, "kinetic_energy": "O 99%"}, {"frequency_cm-1": 181, "symmetry": "B2u (∥ b)", "relative_intensity": 0, "raman_active": false, "kinetic_energy": "O 67%, Ni 26%"}, {"frequency_cm-1": 194, "symmetry": "B3u (∥ a)", "relative_intensity": 47, "raman_active": false, "kinetic_energy": "Y 40%, Ni 36%, O 24%"}, {"frequency_cm-1": 216, "symmetry": "B1u (∥ c)", "relative_intensity": 32, "raman_active": false, "kinetic_energy": "Ni 67%, O 20%", "motion": "stretches Ni–O"}, {"frequency_cm-1": 230, "symmetry": "Ag", "relative_intensity": null, "raman_active": true, "kinetic_energy": "Y 99%"}, {"frequency_cm-1": 240, "symmetry": "Au", "relative_intensity": null, "raman_active": false, "kinetic_energy": "O 100%"}, {"frequency_cm-1": 266, "symmetry": "B3g", "relative_intensity": null, "raman_active": true, "kinetic_energy": "Y 98%"}, {"frequency_cm-1": 275, "symmetry": "B2u (∥ b)", "relative_intensity": 78, "raman_active": false, "kinetic_energy": "O 68%, Y 17%"}, {"frequency_cm-1": 305, "symmetry": "B3u (∥ a)", "relative_intensity": 67, "raman_active": false, "kinetic_energy": "O 69%, Ni 29%"}, {"frequency_cm-1": 316, "symmetry": "B2g", "relative_intensity": null, "raman_active": true, "kinetic_energy": "O 100%"}, {"frequency_cm-1": 329, "symmetry": "B1g", "relative_intensity": null, "raman_active": true, "kinetic_energy": "O 100%"}, {"frequency_cm-1": 338, "symmetry": "B1u (∥ c)", "relative_intensity": 100, "raman_active": false, "kinetic_energy": "O 56%, Y 41%"}, {"frequency_cm-1": 382, "symmetry": "B2u (∥ b)", "relative_intensity": 55, "raman_active": false, "kinetic_energy": "O 95%", "motion": "stretches Ni–O"}, {"frequency_cm-1": 411, "symmetry": "B1u (∥ c)", "relative_intensity": 26, "raman_active": false, "kinetic_energy": "O 98%"}, {"frequency_cm-1": 426, "symmetry": "B3g", "relative_intensity": null, "raman_active": true, "kinetic_energy": "O 99%", "motion": "stretches Ni–O"}, {"frequency_cm-1": 427, "symmetry": "Ag", "relative_intensity": null, "raman_active": true, "kinetic_energy": "O 99%"}, {"frequency_cm-1": 531, "symmetry": "Ag", "relative_intensity": null, "raman_active": true, "kinetic_energy": "O 100%", "motion": "stretches Ni–O"}, {"frequency_cm-1": 567, "symmetry": "B1u (∥ c)", "relative_intensity": 3, "raman_active": false, "kinetic_energy": "O 100%"}, {"frequency_cm-1": 769, "symmetry": "B3u (∥ a)", "relative_intensity": 24, "raman_active": false, "kinetic_energy": "O 82%, Ni 18%", "motion": "stretches Ni–O"}]}, "ground_state": {"method": "r²SCAN+U", "program": "dft", "energy_above_hull_meV_per_atom": 9, "magnetic_order": "antiferromagnetic"}, "notes_on_the_results": {"notes": ["The Born charges, as means over directions and each element's atoms, are 2.85 for Ba, 3.68 for Y, 1.86 for Ni and −2.41 for O.", "The remaining notes are on the crystal's structure and ground state.", "The crystal lies 9 meV per atom above another structure of this formula, one built by analogy with a form of BaY₂CoO₅, in space group Pnma."]}, "run_times": {"this_property": ["r²SCAN+U finite-difference Γ-point phonons with their ground state (18 atoms, 72 k-points, spin-polarised): 18 min on 16 vCPUs (AMD EPYC).", "r²SCAN+U single point with Berry-phase polarisation, 17 runs (18 atoms, 100 k-points, spin-polarised): 52 s to 2.6 min each on 16 vCPUs (AMD EPYC), summing to 26 min.", "HSE06 single point (18 atoms, 3×3×3 k-mesh, spin-polarised): 26 s on 16 vCPUs (AMD EPYC).", "HSE06 DFPT permittivity and Born charges with their ground state (18 atoms, 3×3×3 k-mesh, spin-polarised): 10 min on 32 vCPUs (AMD EPYC).", "Together these used 17 vCPU-hours."]}}